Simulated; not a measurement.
{"formula": "Y6Ir2O", "space_group": "P2_1/c", "property": "surface energy and work function", "of": {"face": "(0 0 1)", "termination": "half a plane of O, with 2 Y at 0.57 Å beneath it as cut"}, "method": {"name": "r²SCAN on a slab", "program": "dft", "known_error": "In our r²SCAN tests on four faces of Fe and Ni, work functions were 0.25 to 1.0 eV too low, and Fe's mean surface energy matched measurement; other magnets' are untested."}, "notes": ["The slab was started in the crystal's magnetic order, and no other was tried at the face.", "The surface stress is rough: in our test on one face of a metal, it went from 0.8 to 1.9 N/m with the mesh and the thickness.", "The cut leaves half of one plane on each side, and a face that ends in a whole plane can have very different values.", "The slab is bare and stoichiometric. A learned potential (PET-OMat) chose its cut and starting positions, from which r²SCAN relaxed it. A reconstruction may have been missed, and no other thickness was tried.", "The values leave out spin–orbit coupling."], "caution": "The crystal's structure or ground state is in some doubt; see the notes after the results.", "structure": {"cell": {"a": 6.406, "b": 7.088, "c": 11.202, "beta": 123.46}, "sites": [["Y", "4e", 0.1252, 0.0385, 0.2447], ["Y", "4e", 0.2386, 0.6832, 0.0627], ["Y", "4e", 0.372, 0.172, 0.0596], ["Ir", "4e", 0.2936, 0.104, 0.7548], ["O", "2a", 0, 0, 0]], "relaxed_in": "r²SCAN", "starting_structure": "a calculated one from the Alexandria database", "slab": {"atoms": 72, "thickness_A": 18.7, "surface_cell": {"a": 7.09, "b": 12.81, "gamma": 90.0}}}, "values": {"surface_energy_J_per_m2": 0.99, "work_function_eV": 2.86, "tensile_surface_stress_averaged_over_directions_N_per_m": 0.1, "outer_atoms_move_out_from_slab_middle_A": {"O": -0.35}}, "ground_state": {"method": "r²SCAN", "program": "dft", "energy_above_hull_meV_per_atom": 28, "magnetic_order": "ferromagnetic", "kind_of_order_is_decided_in_this_method": false}, "notes_on_the_results": {"notes": ["The cut breaks 30.8 Y–Y (3.47 to 3.65 Å), 8.8 Y–Ir (3.20 to 3.35 Å) and 6.6 Y–O (2.41 to 2.59 Å) bonds per nm², for the two new faces together.", "Another cut of this face gives 1.0 J/m², as the mean of its two sides.", "The remaining notes are on the crystal's structure and ground state.", "The magnetic order is undecided, since a rougher run with opposed spins, which are slight within the atomic spheres, ended near or below parallel spins and wasn't followed up. DFT often gives a metal weak moments that the real one lacks, so this one's may not be real."]}, "run_times": {"this_property": ["The learned potential PET-OMat, first guess at the structure, which DFT may not use (18 atoms): 16 s on 4 vCPUs (AMD EPYC).", "The learned potential PET-OMat, screening and relaxations of candidate slabs, 3 runs (at most 96 atoms): from 84 s (1 face) to 4.7 min (14 faces) on 16 vCPUs (AMD EPYC), summing to 8.3 min.", "r²SCAN relaxation in a fixed cell, 4 runs (spin-polarised, cell with vacuum): from 6.0 min (36 atoms, 24 k-points, 7 steps) to 21 min (72 atoms, 18 k-points, 6 steps) on 16 vCPUs, summing to 51 min.", "r²SCAN single point, 5 runs (spin-polarised): from 3.8 min (18 atoms, 528 k-points) to 29 min (72 atoms, 40 k-points, cell with vacuum) on 16 vCPUs (AMD EPYC), summing to 62 min.", "r²SCAN single point, 3 runs (spin-polarised): from 4.9 min (18 atoms, 504 k-points) to 7.2 min (36 atoms, 280 k-points) on 16 vCPUs (AMD EPYC), summing to 17 min.", "Together these used 37 vCPU-hours.", "These runs were for 4 cuts of its faces together."]}}